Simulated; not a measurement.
{"material": "amorphous Ge₂₂Sb₁₈Te₄₅Se₁₅", "family": "selector and phase-change alloys", "design": {"base": "Te", "second": "Sb", "second_percent": 18, "third": "Ge", "third_percent": 22, "fourth": "Se", "fourth_percent": 15}, "nominal_atomic_percent": {"Ge": 22.0, "Sb": 18.0, "Se": 15.0, "Te": 45.0}, "method": "One cell of this glass, which learned potentials quenched from the melt and DFT then relaxed. One cell's values scatter about the glass's. The melts were cooled under a load, which was chosen to bring six trial glasses near their measured densities. So fast a quench leaves more disorder than a real glass has, and the composition may really crystallise or unmix. VASP then calculated the cells in r²SCAN+rVV10 at one k-point, without spin. A cell counts as relaxed if no force is over 0.15 eV/Å. A learned potential proposes how the ions follow a strain or a field, and directions in which it slides are pinned. That can leave one cell's modulus a fifth too high. The moduli are Voigt's averages, an upper bound. Neighbours are counted within 0.4 Å of the sum of their covalent radii but not across four-membered rings, and their means are over the atoms. The mean bond length averages each kind of bond's median. The formation energy is from the elements' crystals and molecules, whose runs had their own cutoff and k-meshes, with no correction. The electrons' responses are plain r²SCAN's. The spectrum is of independent electrons on a finer mesh, with the empty bands raised by HSE06's shift. Tauc's line is fitted where α is 100,000 to 400,000 per cm. The index is at 1550 nm, from that spectrum alone. The index leaves out the defects' absorption, below the Tauc gap or under 0.25 eV in r²SCAN. A nearly gapless cell's index can be a fifth from the others'.", "check_against_measurements": {"summary": "Against measurements on chalcogenide films and glasses, this method's mean error, and its root-mean-square error in a change, were: density 3% low and 4% (32 cases, and 1 with no value); Young's modulus 14% low and 20% (32 cases); index 7% high and 11% (18 cases); dielectric constant κ 4% high and 24% (8 cases, and 2 with no value); Tauc gap 22% low and 29% (27 cases). Over amorphous materials of all sorts, they were 1% high and 2% for 50 bond lengths, and 1% high and 13% for 53 coordination numbers. Between like materials the Tauc gap did no better than predicting no change. There were too few cases to judge dielectric constant κ. No formation energy or thermal conductivity was compared.", "properties": {"density": {"bar": "met", "least_change_taken_as_resolved": "10%"}, "Young's modulus": {"bar": "missed, with an error in a change of 20%, against a bar of 13% and 44% for predicting no change", "least_change_taken_as_resolved": "22%"}, "refractive index": {"bar": "missed, with an error in a change of 11%, against a bar of 3.5% and 22% for predicting no change", "least_change_taken_as_resolved": "13%"}, "mean bond length": {"bar": "missed, with an error in a change of 2.7% among films, against a bar of 2% and 22% for predicting no change", "least_change_taken_as_resolved": "4%"}, "mean coordination number": {"bar": "missed, with an error in a change of 13% (15% among films), against a bar of 10% and 69% for predicting no change", "least_change_taken_as_resolved": "17%"}}, "failed": {"Tauc gap, between like materials": "an error in a change of 29%, against a bar of 9% and 24% for predicting no change"}}, "atoms_in_the_cell": {"Ge": 22, "Sb": 18, "Se": 15, "Te": 45}, "density_g_per_cm3": 5.501, "youngs_modulus_gpa": 22.718, "mean_coordination": 2.72, "mean_bond_length_angstrom": 2.733, "formation_energy_ev_per_atom": -0.03, "static_dielectric_constant": 35.582, "refractive_index": 4.424, "tauc_gap_ev": 0.776, "bulk_modulus_gpa": 17.341, "shear_modulus_gpa": 8.863, "electronic_dielectric_constant": 15.858, "hse06_gap_between_levels_at_gamma_ev": 0.724, "failures": [], "structure_from_the_learned_potential": {"cubic_cell_side_angstrom": 14.786, "positions_angstrom": {"Ge": [[2.043, 8.84, 1.391], [1.887, 0.953, 5.149], [11.424, 5.07, 10.539], [2.56, 4.678, 12.396], [3.098, 12.331, 14.626], [4.114, 0.601, 12.497], [12.143, 10.859, 5.056], [13.023, 4.416, 1.827], [13.195, 7.487, 4.231], [9.963, 2.724, 8.123], [7.434, 5.304, 7.44], [5.068, 8.85, 3.872], [7.28, 6.287, 4.266], [11.125, 0.927, 0.365], [0.06, 6.319, 10.042], [4.539, 4.626, 13.921], [10.738, 1.068, 11.635], [5.026, 1.04, 8.449], [0.417, 5.372, 1.187], [7.764, 3.267, 13.725], [0.118, 4.146, 4.845], [0.746, 10.615, 9.565]], "Sb": [[2.79, 1.242, 1.626], [3.359, 4.052, 8.504], [11.434, 8.771, 11.577], [9.14, 13.703, 2.526], [8.678, 2.751, 4.496], [5.812, 7.994, 0.242], [2.046, 12.269, 3.571], [3.767, 7.668, 9.749], [4.141, 11.931, 10.44], [0.512, 13.753, 11.757], [10.444, 12.455, 13.907], [2.136, 5.328, 3.331], [10.259, 9.262, 1.207], [14.335, 13.401, 6.552], [8.059, 6.314, 9.92], [8.166, 10.762, 5.318], [7.511, 10.03, 12.24], [7.715, 14.272, 10.902]], "Se": [[3.694, 6.388, 0.559], [10.517, 6.772, 9.097], [6.604, 5.446, 13.181], [4.608, 9.937, 1.621], [11.118, 0.597, 2.725], [5.013, 5.354, 10.051], [11.31, 12.41, 6.664], [14.545, 11.056, 5.461], [13.604, 2.72, 3.385], [1.948, 14.476, 13.994], [5.091, 8.928, 12.687], [2.708, 10.629, 8.275], [7.546, 8.357, 3.18], [1.945, 3.246, 10.555], [0.679, 2.487, 6.526]], "Te": [[13.887, 8.674, 9.119], [14.561, 7.66, 0.289], [8.927, 4.06, 1.28], [11.664, 3.421, 14.572], [8.017, 10.875, 0.354], [9.997, 11.925, 11.184], [0.38, 14.574, 3.25], [4.23, 13.577, 2.052], [1.97, 6.489, 7.828], [12.273, 10.044, 14.042], [10.989, 1.764, 5.857], [13.422, 5.703, 6.245], [0.763, 11.238, 1.234], [12.878, 3.464, 9.03], [1.888, 7.241, 11.926], [9.431, 3.561, 11.375], [3.859, 2.24, 4.152], [2.789, 14.405, 10.11], [7.051, 0.345, 3.907], [6.421, 4.435, 2.671], [8.711, 0.175, 14.423], [6.248, 13.283, 8.629], [5.424, 11.088, 5.416], [1.527, 11.0, 12.08], [11.386, 6.182, 2.708], [6.101, 1.986, 10.73], [13.288, 1.816, 11.242], [7.03, 9.012, 9.232], [0.929, 3.58, 14.134], [12.876, 14.176, 13.996], [12.784, 6.3, 12.4], [5.446, 6.449, 6.124], [5.569, 13.116, 12.961], [7.193, 2.645, 7.077], [11.202, 8.586, 5.658], [9.079, 13.59, 5.503], [11.667, 11.453, 2.527], [10.057, 0.249, 9.137], [13.825, 12.589, 9.251], [9.108, 10.464, 8.07], [1.804, 8.064, 4.001], [9.393, 5.621, 5.667], [2.454, 13.636, 6.562], [9.099, 7.739, 12.884], [5.136, 2.227, 0.102]]}}, "structure_relaxed_by_dft": {"cubic_cell_side_angstrom": 14.79, "positions_angstrom": {"Ge": [[1.998, 8.8, 1.278], [1.931, 0.972, 5.105], [11.43, 5.058, 10.503], [2.515, 4.737, 12.468], [3.117, 12.282, 14.598], [4.087, 0.737, 12.367], [12.179, 10.824, 5.006], [12.969, 4.377, 1.961], [13.22, 7.413, 4.19], [9.903, 2.802, 8.102], [7.299, 5.213, 7.396], [5.036, 8.741, 3.862], [7.287, 6.233, 4.207], [11.077, 0.928, 0.453], [0.07, 6.331, 9.921], [4.54, 4.645, 13.979], [10.801, 1.044, 11.7], [5.055, 0.941, 8.428], [0.336, 5.413, 1.322], [7.721, 3.327, 13.668], [0.185, 4.173, 4.949], [0.717, 10.671, 9.522]], "Sb": [[2.853, 1.318, 1.566], [3.407, 4.12, 8.653], [11.42, 8.703, 11.509], [9.072, 13.614, 2.576], [8.808, 2.646, 4.428], [5.783, 8.044, 0.346], [2.128, 12.261, 3.484], [3.71, 7.816, 9.894], [4.184, 12.031, 10.488], [0.545, 13.73, 11.845], [10.478, 12.547, 13.807], [2.143, 5.424, 3.392], [10.428, 9.23, 1.037], [14.406, 13.42, 6.448], [8.002, 6.2, 9.869], [8.124, 10.618, 5.316], [7.526, 9.996, 12.276], [7.786, 14.32, 10.914]], "Se": [[3.6, 6.47, 0.5], [10.475, 6.742, 9.058], [6.593, 5.501, 13.182], [4.661, 10.009, 1.713], [11.049, 0.543, 2.803], [4.94, 5.464, 10.28], [11.308, 12.35, 6.641], [14.568, 11.008, 5.468], [13.66, 2.707, 3.517], [1.954, 14.447, 13.994], [5.095, 8.995, 12.758], [2.698, 10.575, 8.281], [7.58, 8.283, 3.081], [1.836, 3.352, 10.603], [0.778, 2.463, 6.585]], "Te": [[13.877, 8.726, 9.062], [14.322, 7.699, 0.484], [8.966, 4.106, 1.152], [11.695, 3.398, 14.623], [8.147, 10.879, 0.336], [9.903, 12.026, 11.1], [0.427, 14.543, 3.246], [4.281, 13.597, 1.974], [2.065, 6.575, 7.881], [12.342, 10.19, 13.86], [11.029, 1.74, 5.925], [13.458, 5.727, 6.336], [0.791, 11.266, 1.153], [12.816, 3.41, 8.957], [1.715, 7.28, 11.957], [9.475, 3.519, 11.441], [3.836, 2.357, 4.072], [2.731, 14.42, 10.018], [7.037, 0.331, 3.916], [6.463, 4.4, 2.59], [8.654, 0.164, 14.525], [6.334, 13.232, 8.662], [5.379, 10.866, 5.601], [1.449, 10.988, 12.066], [11.249, 6.059, 2.883], [6.046, 2.027, 10.667], [13.308, 1.832, 11.207], [7.014, 8.896, 9.253], [0.876, 3.627, 14.242], [12.941, 14.268, 14.148], [12.806, 6.313, 12.372], [5.374, 6.413, 6.007], [5.566, 13.261, 12.875], [7.143, 2.561, 6.915], [11.247, 8.556, 5.637], [9.084, 13.452, 5.566], [11.786, 11.434, 2.476], [10.099, 0.329, 9.158], [13.872, 12.69, 9.179], [9.088, 10.287, 8.062], [1.845, 8.209, 3.969], [9.335, 5.578, 5.743], [2.534, 13.618, 6.465], [9.138, 7.71, 12.952], [5.215, 2.148, 0.05]]}}, "run_times": ["melt and quench on a learned NEP in LAMMPS, and an anneal on PET-MAD-S 1.6, 6 runs (100 atoms): 1,280 to 2,227 s each on 4 vCPUs (AMD EPYC).", "r²SCAN+rVV10 relaxation in VASP, 6 runs (100 atoms): 557 to 1,733 s each on 16 vCPUs (AMD EPYC, Intel Xeon).", "r²SCAN response to a field in VASP, with no result: 8,924 s on 16 vCPUs (AMD EPYC).", "r²SCAN+rVV10 elastic constants in VASP, 6 runs (100 atoms): 890 to 1,281 s each on 16 vCPUs (AMD EPYC, Intel Xeon).", "HSE06 levels in VASP, 4 runs (100 atoms): 193 to 307 s each on 16 vCPUs (AMD EPYC).", "r²SCAN optical spectrum in VASP, 4 runs (100 atoms): 513 to 798 s each on 16 vCPUs (AMD EPYC, Intel Xeon).", "r²SCAN response to a field in VASP, 3 runs (100 atoms): 2,043 to 5,629 s each on 16 vCPUs (AMD EPYC, Intel Xeon).", "r²SCAN+rVV10 force constants in VASP, 3 runs (100 atoms): 507 to 828 s each on 16 vCPUs (AMD EPYC, Intel Xeon)."]}